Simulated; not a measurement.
{"film": "amorphous SiO₂ of ordinary density, built by bond switching", "guest": "Cs", "method": "Plane-wave PAW DFT in our DFT code, at Γ, in fixed periodic cells with one added atom of the guest. Many starts were proposed by a learned potential, and r²SCAN found every structure here, with a cutoff of 330 eV, coarse grids and a held total spin. Energies are single points at those structures, with a free spin and the program's search for lower electronic states, in r²SCAN, r²SCAN+rVV10 and PBEsol at 570 eV, and in HSE06 and DD-PBE0 at 510 eV. (The cutoffs are smooth, and the program's warnings quote their upper ends, 10% higher.) Another method may prefer another site, spin or path than r²SCAN's. DD-PBE0 is PBE0 with 1/ε∞ of exact exchange, here 0.47. A full shell with a wide gap was tested for a magnetic state only in r²SCAN. There is no spin–orbit coupling, and no thermal or zero-point term. A cell's highest filled and lowest empty Kohn–Sham levels are given where they lie at the guest, shifted for its images, which can put them outside the gap.", "cells": "The film is modelled by 5 periodic cells, with no surface, which were chosen from 12 for a low energy and a wide gap. Each was built from chosen groups, with no dangling bond, by Wooten, Winer and Weaire's bond switching on our own rough springs, at a chosen 2.2 g/cm³, so its chemistry is assumed, and a deposited film has more defects. The learned potential PET-MAD-S 1.6 then relaxed each, with or without a brief anneal, and kept whichever of 50 or more local disturbances lowered it, and r²SCAN+rVV10 relaxed it to zero stress. This record uses 2 of them.", "check_against_measurements": "We found no measured energy of solution or charge level to check these against. Ten ions' bonds in silica, two silicate glasses and As₂Se₃ were a mean of 3.7% from those in X-ray absorption, and mostly too long, which missed our mark of 3%. The measured ions have compensating charges nearby, which these lack, and six are in a glass of another composition.", "known_errors": "Cells scatter by a median 0.14 eV, and in 10 trials another seed's first search moved the stablest energy by a mean of 0.15 eV (each about 6% of a typical one), and at worst by 0.65 eV. In cells four times as large, 9 energies at charge +1 moved by a mean of 0.02 eV (about 1%), 16 at +2 by 0.10 eV (2%), and 10 at higher charges by 0.25 eV (5%), and at worst by 0.53 eV. About a tenth of charged sites have a potential that is centred away from the guest, and can be further off. VASP's r²SCAN, at the same structures, differed from 21 energies of solution by a mean of 0.04 eV (1.5%). A search twice as hard found a site over 0.1 eV lower for 16 of 81 charges, and ended that much higher for 3. Real films have rarer and deeper sites, and other defects, than a few small cells do, and their density may differ.", "film_alone": {"atoms_in_a_cell": {"Si": 36, "O": 72}, "density_g_per_cm3": 2.27, "r²SCAN_permittivity_at_Γ_as_a_median_of_three_cells": {"static": 3.81, "optical": 2.13}, "gap_at_Γ_eV": {"r²SCAN": 6.45, "r²SCAN+rVV10": 6.32, "PBEsol": 5.72, "HSE06": 7.55, "DD-PBE0": 10.63}}, "definitions": "An energy of solution is that of moving one atom from its own crystal (bcc Cs, relaxed in each semilocal method on a dense mesh), or from the vacuum, to the lowest site found in a cell. Any electrons go to or from the middle of that method's gap. A real contact sets another Fermi level, and each eV higher adds the charge × 1 eV, so a negative energy needn't mean that the metal dissolves. A charge is the whole cell's, and needn't be the guest's oxidation state. Its images are corrected by Kumagai and Oba's scheme. Charges from 0 to +1 were tried. A learned potential relaxed over 100 starts in a cell, in its voids and its bonds, and at each charge r²SCAN relaxed the lowest few and some others. In cell 2 r²SCAN also started from low sites found there for Sr. The guest replaces no atom, so a slow reaction with the film could end lower. A charge has values only if r²SCAN leaves no loose electron, hole or spin in the film in at least half of the cells, though the film's own bonds may take up or give a pair of electrons. A level under 0 or over the gap lies in a band. Two of the film's atoms count as bonded up to 0.33 Å over their covalent radii's sum, unless both are Si, Ge, B or P and they share two or more N, O or C neighbours. A bond is listed as broken or made only if their distance also changes by over 0.5 Å, and a metal's contacts with metals, Si or Ge aren't listed.", "stablest_charge_at_mid-gap": {"r²SCAN": "+1", "r²SCAN+rVV10": "+1", "PBEsol": "+1", "HSE06": "+1", "DD-PBE0": "+1"}, "its_mean_energy_of_solution_eV": {"from_its_crystal": {"r²SCAN": -2.78, "r²SCAN+rVV10": -3.07, "PBEsol": -2.51}, "from_the_free_atom": {"r²SCAN": -3.45, "r²SCAN+rVV10": -3.84, "PBEsol": -3.29, "HSE06": -3.48, "DD-PBE0": -3.91}}, "references'_moments_μB": {"the_free_atom": 1.0}, "methods_agree_on": {"the_sign_from_its_crystal": true, "the_sign_from_the_free_atom": true}, "by_charge": {"+1": {"mean_from_its_crystal_eV": {"r²SCAN": -2.78, "r²SCAN+rVV10": -3.07, "PBEsol": -2.51}, "mean_from_the_free_atom_eV": {"r²SCAN": -3.45, "r²SCAN+rVV10": -3.84, "PBEsol": -3.29, "HSE06": -3.48, "DD-PBE0": -3.91}, "r²SCAN_lowest_sites": {"cell 1": {"from_its_crystal_eV": -2.77, "charge_correction_in_that_eV": 0.51, "film's_bonds_changed": "none", "neighbours_Å": "O 3.23, O 3.26, O 3.27, O 3.29, O 3.35, O 3.52", "guest's_Bader_charge_e": 0.94, "cell's_moment_μB": 0, "atoms_within_3.6_Å_of_the_guest_xyz": "O 1.99 -1.69 1.89; O 1.00 -2.48 -1.86; O -2.43 2.17 -0.27; O -1.14 1.89 -2.44; O -2.17 -0.57 -2.48; O -0.19 -1.15 3.32"}, "cell 2": {"from_its_crystal_eV": -2.79, "charge_correction_in_that_eV": 0.52, "film's_bonds_changed": "none", "neighbours_Å": "O 3.23, O 3.23, O 3.24, O 3.38, O 3.70", "guest's_Bader_charge_e": 0.95, "cell's_moment_μB": 0, "atoms_within_3.6_Å_of_the_guest_xyz": "O -2.51 1.87 0.77; O -0.18 -1.47 2.87; O 2.50 -1.68 -1.20; O -0.85 -2.45 -2.17"}}}}, "charges_with_no_value": {"0": "In r²SCAN an electron lies in the film, away from the guest, in most or all of the cells."}, "run_times": ["the guest's starting places, by geometry alone, 2 runs: 9 to 10 s each on 4 vCPUs (AMD EPYC 9755).", "relaxations with a learned potential, and not DFT, 8 runs (109 atoms): 4 to 35 s each on one shared H100.", "relaxations at each charge, in r²SCAN at the searches' cutoff, in our DFT code, 2 runs (109 atoms): 31 to 40 s each on one H100.", "single points in r²SCAN, then r²SCAN+rVV10, then PBEsol, with the search for lower states, in our DFT code, 4 runs (108 to 109 atoms): 51 to 109 s each on 8 vCPUs (AMD EPYC, AMD EPYC 9755).", "single points in HSE06, then DD-PBE0, with the search for lower states, in our DFT code, 2 runs (108 atoms): 14 to 21 s each on one H200.", "relaxations of the film with the guest taken out, in r²SCAN at the searches' cutoff, in our DFT code, 2 runs (108 atoms): 37 to 42 s each on 4 vCPUs (AMD EPYC 9755).", "single points in HSE06, then DD-PBE0, with the search for lower states, in our DFT code, 2 runs (109 atoms): 15 to 24 s each on one H100.", "relaxations at each charge, in r²SCAN at the searches' cutoff, in our DFT code (109 atoms): 178 s on 4 vCPUs (AMD EPYC 9755).", "the free atom in r²SCAN, in our DFT code (1 atoms): 30 s on 8 vCPUs (AMD EPYC).", "the free atom in r²SCAN+rVV10, in our DFT code (1 atoms): 37 s on 8 vCPUs (AMD EPYC).", "the free atom in PBEsol, in our DFT code (1 atoms): 22 s on 8 vCPUs (AMD EPYC).", "the free atom in HSE06, in our DFT code (1 atoms): 32 s on 8 vCPUs (AMD EPYC).", "the free atom in DD-PBE0, in our DFT code (1 atoms): 45 s on 8 vCPUs (AMD EPYC).", "the guest's own crystal, relaxed in r²SCAN, in our DFT code (1 atoms): 26 s on 8 vCPUs (AMD EPYC).", "the guest's own crystal, relaxed in r²SCAN+rVV10, in our DFT code (1 atoms): 19 s on 8 vCPUs (AMD EPYC).", "the guest's own crystal, relaxed in PBEsol, in our DFT code (1 atoms): 12 s on 8 vCPUs (AMD EPYC)."]}